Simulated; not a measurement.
{"formula": "La2YTe4", "space_group": "I-42d", "property": "electric field gradients and quadrupole couplings", "method": {"name": "r²SCAN+rVV10", "program": "dft", "known_error": "In our tests on 74 crystals, 83 quadrupole couplings of various elements lay typically 10% from the measured ones, and within 25% four times in five, though small ones can be far off."}, "notes": ["The gradients are for atoms at rest. Vzz is the tensor's principal value of largest size. A coupling is the size of eQVzz/h, for the isotope's tabulated quadrupole moment Q (Stone, IAEA, INDC(NDS)-0833, 2021).", "Spin–orbit coupling is left out, which can move the gradients at and beside Te. In our tests it moved some heavy elements' by next to nothing, and Bi's in Bi₂Se₃ by over half."], "caution": "Some of these results are doubtful; see the notes after them.", "values": {"sites": {"La": {"Vzz_1e21_V_per_m2": 4.11, "asymmetry": 0.45, "Vzz_axis": "at right angles to c", "isotope": "139La", "quadrupole_coupling_size_MHz": 20.5, "highest_NQR_line_MHz": 4.3}, "Y": {"Vzz_1e21_V_per_m2": 5.17, "asymmetry": 0.0}, "Te": {"Vzz_1e21_V_per_m2": 5.04, "asymmetry": 0.69}}}, "structure": {"cell": {"a": 9.474, "c": 9.67}, "sites": [["La", "8d", 0.3805, 0.25, 0.125], ["Y", "4a", 0, 0, 0], ["Te", "16e", 0.0731, 0.1817, 0.2961]], "relaxed_in": "r²SCAN+rVV10", "starting_structure": "a guess, made by putting other elements into another crystal's structure, and relaxing or resizing it with learned potentials"}, "ground_state": {"method": "r²SCAN+rVV10", "program": "dft", "energy_above_hull_meV_per_atom": 52, "magnetic_order": "none"}, "notes_on_the_results": {"notes": ["At Y and Te, a coarser mesh of k-points may change the gradient by up to a quarter, or by 0.04 × 10²¹ V/m² where it is small."]}, "run_times": {"this_property": ["r²SCAN+rVV10 single point with electric field gradients, 2 runs (14 atoms): 25 s (6×6×6 k-mesh) and 30 s (8×8×8 k-mesh) on 16 vCPUs (Intel Xeon)."]}}